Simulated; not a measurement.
{"formula": "Na2Mn(NH2)4", "space_group": "P2_1/c", "property": "relaxed structure and formation energy", "method": {"name": "r²SCAN", "program": "dft", "known_error": "On compounds other than oxides and halides in our tests, it missed measured formation enthalpies by 0.06 eV per atom and volumes by 1.6% on average. Its competing phases and elements may have used any of our builds. Put on one zero, their energies agreed within 0.13 meV per atom in nine of ten, but about one magnetic run in fifty ended in another state."}, "notes": ["The hull is built from a list of measured and predicted phases of these elements, in the same method. Most of those were relaxed by a learned potential and then loosely by DFT, which in a few left the potential's cell as it was.", "In our tests the cohesive energies of 22 transition metals missed by 0.4 eV per atom on average, and a compound carries its elements' errors in proportion.", "The formation energy leaves out zero-point energy, which matters with so much hydrogen, and in our tests those of compounds rich in N–H bonds lay 0.06 to 0.19 eV per atom below their measured enthalpies.", "A label such as Na1 counts that element's sites, in the structure's order.", "Our list of phases has no other structure of this formula, so none was compared.", "r²SCAN can choose the wrong magnetic order, or give one to a crystal that really has none."], "caution": "Some of these results are doubtful; see the notes after them.", "values": {"formation_energy_eV_per_atom": -0.4, "energy_above_hull_meV_per_atom": 8, "cohesive_energy_eV_per_atom": 3.28, "band_gap_eV": 1.74, "gap_is_direct": true, "least_direct_gap_eV": 1.74, "density_g_per_cm3": 1.96, "volume_Å3_per_atom": 9.3, "magnetic_order": "antiferromagnetic", "kind_of_order_is_decided_in_this_method": true, "net_moment_μB_per_formula_unit": 0.0, "dimensions_of_bonding": 3, "is_polar": false, "nearest_neighbours_Å": {"N–H": 1.02, "Mn–N": 2.09, "Na–N": 2.44}, "neighbours": {"Na1": "5 N (4 at 2.44 to 2.53 and 1 at 2.95 Å) [NaN₅ square pyramid; 1 more N at 3.36 Å]", "Na2": "6 N at 2.48 to 2.73 Å [NaN₆ octahedron, angles 81 to 102°]", "Mn": "4 N at 2.09 to 2.15 Å [MnN₄ tetrahedron, angles 100 to 118°]", "N1 and N4": "2 H at 1.02 Å (102 to 104° apart), 1 Mn at 2.09 to 2.15 Å and 3 Na at 2.44 to 2.95 Å", "N2": "2 H at 1.02 Å (102° apart), 1 Mn at 2.14 Å and 3 Na (1 at 2.48 and 2 at 2.53 Å)", "N3": "2 H at 1.02 Å (102° apart), 1 Mn at 2.11 Å and 2 Na at 2.51 and 2.58 Å", "H1, H2, H4 and H7": "1 N at 1.02 Å, facing 1 N at 2.57 to 2.70 Å (N–H···N 129 to 162°)", "H3, H5, H6 and H8": "1 N at 1.02 Å, facing 1 N at 2.77 to 2.95 Å (N–H···N 120 to 148°, beyond van der Waals contact)"}, "shortest_distances_of_other_pairs_Å": {"Na–Mn": 3.2, "Na–Na": 3.2}, "lowest_mixture_of_other_formulas": [{"formula": "NaNH2", "space_group": "Fddd", "share_of_atoms": 0.533, "formation_energy_eV_per_atom": -0.415, "structure_is_from": "the Materials Project"}, {"formula": "NH3", "space_group": "P2_13", "share_of_atoms": 0.356, "formation_energy_eV_per_atom": -0.34, "structure_is_from": "the Materials Project"}, {"formula": "Mn3N2", "space_group": "I4/mmm", "share_of_atoms": 0.111, "formation_energy_eV_per_atom": -0.585, "structure_is_from": "the Materials Project"}], "energy_above_that_mixture_meV_per_atom": 8}, "measured": ["Measured: density 1.86 g/cm³ (single crystal, monoclinic, direct density measurement)."], "structure": {"cell": {"a": 6.129, "b": 14.361, "c": 7.05, "beta": 115.91}, "sites": [["Na", "4e", 0.2183, 0.1488, 0.3626], ["Na", "4e", 0.2499, 0.5591, 0.0367], ["Mn", "4e", 0.261, 0.1165, 0.8386], ["N", "4e", 0.0065, 0.2126, 0.6437], ["N", "4e", 0.0695, 0.513, 0.2849], ["N", "4e", 0.4604, 0.16, 0.1532], ["N", "4e", 0.5048, 0.0861, 0.7021], ["H", "4e", -0.0025, 0.7483, 0.9827], ["H", "4e", 0.0525, 0.4967, 0.6544], ["H", "4e", 0.1654, 0.7191, 0.871], ["H", "4e", 0.1902, 0.5578, 0.3918], ["H", "4e", 0.3653, 0.6695, 0.3251], ["H", "4e", 0.3606, 0.6347, 0.7368], ["H", "4e", 0.417, 0.225, 0.1847], ["H", "4e", 0.4098, 0.5271, 0.7199]], "relaxed_in": "r²SCAN", "before_relaxation": {"source": "a calculated one from the Materials Project", "space_group": "P2_1/c", "cell": {"a": 6.399, "b": 14.408, "c": 6.96, "beta": 115.77}, "sites": [["Na", "4e", 0.2164, 0.1463, 0.3573], ["Na", "4e", 0.2494, 0.5588, 0.0422], ["Mn", "4e", 0.2482, 0.1174, 0.8304], ["N", "4e", 0.0071, 0.2084, 0.6556], ["N", "4e", 0.0725, 0.5055, 0.2824], ["N", "4e", 0.4464, 0.155, 0.128], ["N", "4e", 0.4875, 0.0866, 0.7115], ["H", "4e", 0.0014, 0.7413, 0.979], ["H", "4e", 0.0483, 0.505, 0.658], ["H", "4e", 0.152, 0.7214, 0.8475], ["H", "4e", 0.1857, 0.5513, 0.3922], ["H", "4e", 0.3843, 0.667, 0.3446], ["H", "4e", 0.3886, 0.6381, 0.7433], ["H", "4e", 0.4006, 0.2179, 0.1726], ["H", "4e", 0.4155, 0.5279, 0.7216]]}}, "notes_on_the_results": {"notes": ["DFT reaches this structure both by itself and after a learned potential has taken the relaxation's first steps. No distortion of lower symmetry was looked for, except any that an order of spins or orbitals brings, so the crystal may be unstable against one.", "Through its 5 N, Na1 shares edges with 3 Na and 1 Mn, and corners with 3 Na (Na–N–Na 114 to 169°) and 3 Mn. Through its 6 N, Na2 shares edges with 5 Na and 2 Mn, and corners with 1 Na (Na–N–Na 169°) and 2 Mn. Through its 4 N, Mn shares edges with 3 Na, and corners with 5 Na.", "The formation energy is relative to bcc Na, antiferromagnetic δ-Mn (lower in r²SCAN than its usual form), N₂ molecules and H₂ molecules.", "The relaxed crystal is itself among the listed phases, one from the Materials Project, and the Materials Project or the COD lists a sample in its space group.", "The band gap is direct, at Γ.", "Without a U, the gap in r²SCAN of a compound with moments on an open d shell can be several times too narrow."]}, "run_times": {"relaxation_and_ground_state": ["The learned potential PET-OMat, first guess at the structure, which DFT may not use (60 atoms): 25 s on 4 vCPUs (AMD EPYC).", "r²SCAN single point, 19 runs (spin-polarised): from 10 s (60 atoms, 20 k-points, light settings) to 70 s (60 atoms, 84 k-points) on 16 vCPUs (AMD EPYC), summing to 7.3 min.", "r²SCAN relaxation, 2 runs (60 atoms, 16 k-points, spin-polarised): 23 s (5 steps) and 33 s (7 steps) on 16 vCPUs (AMD EPYC).", "r²SCAN single point with band energies, 2 runs (60 atoms, 84 k-points, spin-polarised): 72 s (bands at 6 k-points) and 2.0 min (bands at 54 k-points) on 16 vCPUs (AMD EPYC).", "Together these used 3.1 vCPU-hours."]}}